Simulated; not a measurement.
{"formula": "CaRu2Sb2", "space_group": "I4/mmm", "property": "Bader charges", "method": {"name": "r²SCAN, with Bader's analysis of the density", "program": "our DFT code", "known_error": "In our tests on over 100 crystals, our DFT code's and VASP's mean charges of an element differed by 0.01 e in the median, and by about 0.3 e at most, in perchlorates, where our DFT code's match a calculation with all the electrons."}, "notes": ["A Bader charge is not an oxidation state: in a salt it's usually smaller, and in an alloy it also counts how the atoms share the space.", "Our own script averages the atoms' charges, and gives any maximum of the density on a bond between two like atoms of a non-metal or metalloid to those atoms.", "Electrons between the atoms, as in an electride, count as an atom's unless the density has a maximum there.", "The values leave out spin–orbit coupling."], "structure": {"cell": {"a": 4.422, "c": 11.102}, "sites": [["Ca", "2a", 0, 0, 0], ["Ru", "4d", 0, 0.5, 0.25], ["Sb", "4e", 0, 0, 0.3668]], "relaxed_in": "r²SCAN", "starting_structure": "a calculated one from the Alexandria database"}, "values": {"mean_charges_e": {"Ca": 1.46, "Ru": -0.59, "Sb": -0.14}, "mean_basin_volumes_Å3": {"Ca": 14.9, "Ru": 21.4, "Sb": 25.4}}, "ground_state": {"method": "r²SCAN", "program": "our DFT code", "energy_above_hull_meV_per_atom": 80, "magnetic_order": "none"}, "run_times": {"this_property": ["Our DFT code, r²SCAN single point with Bader charges (5 atoms, 864 k-points): 12 s on 4 vCPUs (AMD EPYC)."]}}